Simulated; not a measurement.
{"formula": "MnCu2Zn", "space_group": "Fm-3m", "property": "magnetic ground state among collinear orders", "method": {"name": "r²SCAN", "program": "dft", "known_error": "On metals of V to Ni other than oxides and halides in our tests, it told rightly whether a magnet has a net moment or is an antiferromagnet in 82 of 96, made strong magnets' net moments 14% too large on average, and gave moments to 13 of 22 that have no magnetic order. Its competing phases and elements may have used any of our builds. Put on one zero, their energies agreed within 0.13 meV per atom in nine of ten, but about one magnetic run in fifty ended in another state."}, "notes": ["The moments are spins alone, and a site's is that within a sphere whose radius is about 0.4 of its atom's shortest bond.", "Moments that are too large can reverse the polarisation's sign, as they do in iron.", "In our tests r²SCAN made most magnetic metals' net moments too large, a few by over half. A weak moment can be several times too large, and even a large one may not be real."], "caution": "Some of these results are doubtful; see the notes after them.", "structure": {"cell": {"a": 5.889}, "sites": [["Mn", "4a", 0, 0, 0], ["Cu", "8c", 0.25, 0.25, 0.25], ["Zn", "4b", 0.5, 0.5, 0.5]], "relaxed_in": "r²SCAN", "starting_structure": "a calculated one from the Alexandria database"}, "values": {"magnetic_order": "ferromagnetic", "kind_of_order_is_decided_in_this_method": true, "net_moment_μB_per_formula_unit": 3.96, "magnetisation_T": 0.9, "site_moments_μB": {"Mn": 3.84, "Cu": 0.06, "Zn": -0.04}, "spin_polarisation_at_fermi_level_percent": -30, "list_of_orders": [{"order": "parallel spins", "energy_meV_per_magnetic_atom": 0}, {"order": "spins opposed in 1/4 of the Mn–Mn pairs at 4.16 Å and half at 5.89 Å", "energy_meV_per_magnetic_atom": 46}, {"order": "spins opposed in half of the Mn–Mn pairs at 4.16 Å and all at 5.89 Å", "energy_meV_per_magnetic_atom": 80}, {"order": "spins opposed in 2/3 of the Mn–Mn pairs at 4.16 Å and 1/3 at 5.89 Å", "energy_meV_per_magnetic_atom": 82}]}, "ground_state": {"method": "r²SCAN", "program": "dft", "energy_above_hull_meV_per_atom": 27}, "notes_on_the_results": {"notes": ["By their coarse meshes of k-points, the list's energies can be several meV off.", "The polarisation is averaged over about 0.1 eV, and is negative since it favours the minority spin.", "This is the lowest state found from five collinear starts. The list's distances and energies, per Mn, are from rougher runs with fewer k-points, on the structure relaxed from parallel spins. With the two compared states relaxed and with the full k-points, the best other state of short period (spins opposed in half of the pairs at 4.16 Å and all at 5.89 Å) lies 72 meV per Mn higher. An order that turns over less often, as with two layers up and two down, or unevenly, as with one spin in four, lies closer to parallel spins, at +46 meV per Mn in the rougher runs, but isn't counted as the best other state. The list leaves out further states, from +120 up."]}}